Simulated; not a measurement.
{"step": "CH3CO* → CH2CO* + H*", "face": "Rh(111)", "about": "Part of a network of reactions for the thermal atomic layer deposition of Rh on itself. The slab was cut from the crystal at rev-vdW-DF2's lattice (a = 3.811 Å), and is 6.6 Å thick, with its lowest 50% of atoms held. In rev-vdW-DF2's tests of this slab with Cl, CO and an adatom, a finer k-mesh than the energies' moved an energy of adsorption by up to 0.01 eV (0.6%), a wider cell (where the site was the same) by 0.04 eV (2.1%), and more held layers by 0.06 eV (3.0%), where the percentages are of those energies' mean size. The clean slab has no moment in rev-vdW-DF2, but r²SCAN+rVV10 has a magnetic state that is 3 meV an atom lower, which isn't used.", "method": "Plane-wave PAW DFT in our DFT code. rev-vdW-DF2 made the structures and vibrations, from starts that learned potentials proposed, and r²SCAN+rVV10, optB88-vdW and RPBE are single points on those structures. optB88-vdW is close kin to rev-vdW-DF2, so their agreement shows little, and RPBE has no dispersion, so it binds large fragments too weakly. A star marks what is adsorbed. Each fragment is alone in its cell on a clean face, where a film that grows is crowded and rough. Energies are electronic, with no zero-point energy unless they say so. The slab is Rh64, with its lowest 32 atoms held, in a cell of 1.01 nm² by 22.5 Å, with a dipole correction. Its k-mesh is 2×2 shifted for structures and 3×3 shifted for energies, which are extrapolated from a Gaussian smearing of 0.2 eV. Each energy had a search for lower electronic states. rev-vdW-DF2's also tested for a magnet, and the other methods have spin only where it found one. Wavenumbers are with the slab held still, so by the reduced mass the stretch of a bond to one of its atoms is too low, by up to about half where that atom is much the lighter. Reactants and products are each at their lowest found, and apart, from runs that aren't among those timed here. Atoms count as bonded within 1.22 times the sum of their covalent radii plus 0.1 Å, and hollows of different stacking aren't told apart.", "search": "The learned potential PET-MAD began 18 scans and 40 guesses with the bonds half made, and refined the lowest, which it also tried at 24 other places. Another learned potential climbed from 32 copies of the lowest tops. DFT tried 4 of the lowest paths, and a lower one may exist. Moves between sites and conformers are taken to be faster than the step. One calculator jumped between all these structures, which is the likely cause of any warning on its trajectory's energy.", "known_errors": ["Against 15 barriers of small molecules on Ru, Rh, Ir and NiAl, derived from measurements (three are those of functionals that match molecular beams, one of them RPBE), the mean absolute error was 0.41 eV (46% of the mean size) in rev-vdW-DF2, 0.50 (55%) in r²SCAN+rVV10, 0.35 (39%) in optB88-vdW and 0.16 (18%) in RPBE. On average rev-vdW-DF2 put the 7 from the gas 0.56 eV (77%) too low, the 5 splittings on the surface 0.29 eV (31%) too low and the 3 recombinations 0.28 eV (22%) too high. In rev-vdW-DF2, 29 differences between them of over 0.2 eV (0.87 on average) were 58% off, and 86% had the right sign. So rev-vdW-DF2 missed our pass mark (0.2 eV and 25%, with differences under 50% off and 85% right in sign). RPBE met it. Trends between faces are barely tested. No measured case had a halogen, a precursor or a large ligand, or was on Mo or a silicide.", "A random 162 steps were searched again on PET-MAD alone, about three times as hard and from another seed. In rev-vdW-DF2 its top was over 0.1 eV lower (about 14% of a typical barrier) in 24, and that much higher in 11. Only 10 of the lower ones were converged saddles that lead to the products, and those were at most 0.5 eV lower.", "As a test of the program alone, VASP made r²SCAN+rVV10 single points on the same structures for 1099 steps of smaller fragments without spin. Its barriers differed from our DFT code's by a mean 0.004 eV (0.6% of their mean size), and by at most 0.03."], "outcome": "The top is a saddle that was converged on DFT's forces, with a negative curvature along its mode. DFT relaxations from its two sides gave the structures before and after it. Those could stop at 0.05 eV/Å, so either may be a shelf and no true minimum.", "top_above_the_reactants_eV": {"rev-vdW-DF2": 0.73, "r²SCAN+rVV10": 0.68, "optB88-vdW": 0.86, "RPBE": 1.0, "range": "0.32 eV, 39% of their mean size (0.18 eV without RPBE)"}, "reaction_energy_eV": {"rev-vdW-DF2": 0.13, "r²SCAN+rVV10": 0.04, "optB88-vdW": 0.26, "RPBE": 0.43, "range": "0.39 eV, 181% of their mean size (0.22 eV without RPBE)", "signs": "agree"}, "rates": {"about": "By transition-state theory, at kT/h over the highest in free energy of the top and the two sides, with no tunnelling, diffusion or count of equivalent paths. Where two fragments meet, a constant is per site, and is to be multiplied by both coverages. The adsorbate's atoms vibrate harmonically on a rigid slab, with imaginary modes and those under 50 cm⁻¹ raised to that, which understates the entropy of what is loosely bound.", "°C": [200, 300, 400], "forward": {"rev-vdW-DF2_zero_point_change_to_the_top_eV": -0.16, "rev-vdW-DF2_prefactor_over_the_top_at_300_°C_per_s": "7.5e+11", "log10_rate_constant_per_s": {"rev-vdW-DF2": [5.7, 6.8, 7.6], "r²SCAN+rVV10": [6.3, 7.3, 8.0], "optB88-vdW": [4.3, 5.6, 6.6], "RPBE": [2.9, 4.5, 5.6], "range": [3.4, 2.8, 2.4], "range_without_RPBE": [2.0, 1.7, 1.4]}}, "backward": {"rev-vdW-DF2_zero_point_change_to_the_top_eV": -0.01, "rev-vdW-DF2_prefactor_over_the_top_at_300_°C_per_s": "1.1e+13", "log10_rate_constant_per_s": {"rev-vdW-DF2": [6.7, 7.9, 8.7], "r²SCAN+rVV10": [6.3, 7.5, 8.3], "optB88-vdW": [6.6, 7.8, 8.6], "RPBE": [7.0, 8.1, 8.9], "range": [0.7, 0.6, 0.6], "range_without_RPBE": [0.4, 0.4, 0.4]}}}, "in_rev-vdW-DF2": {"apart": {"CH3CO*": "C to 1 Rh; O to 1 Rh", "CH2CO*": "C to 1 Rh; C to 3 Rh; O to 1 Rh", "H*": "H to 3 Rh"}, "along_the_path": {"before": {"eV_against_the_top_on_the_structures_mesh": -0.63, "parting_C1–H2_Å": 1.1, "bonded": "C to 2 Rh; O to 1 Rh"}, "top": {"eV_against_the_top_on_the_structures_mesh": 0.0, "parting_C1–H2_Å": 1.52, "bonded": "C to 1 Rh; H to 1 Rh; C to 3 Rh; O to 1 Rh"}, "after": {"eV_against_the_top_on_the_structures_mesh": -0.51, "parting_C1–H2_Å": 2.52, "bonded": "C to 1 Rh; H to 3 Rh; C to 3 Rh; O to 1 Rh"}}, "at_the_top": {"bonds_to_the_slab_Å": {"C1–Rh(s)": [2.24], "H2–Rh(s)": [1.67], "C5–Rh(s)": [2.04, 2.22, 2.47], "O6–Rh(s)": [2.09]}, "own_bonds_Å": {"C1–H3": 1.09, "C1–H4": 1.1, "C1–C5": 1.46, "C5–O6": 1.29}, "bader_charge_e": -0.37, "bader_charges_e": {"C1": -0.09, "H2": 0.01, "H3": 0.07, "H4": 0.08, "C5": 0.56, "O6": -1.0}, "work_function_eV": {"clean": 5.43, "with_it": 5.09}, "d_band_centre_of_the_bonded_atoms_when_clean_eV": -1.77, "largest_move_of_a_slab_atom_Å": 0.17, "wavenumbers_cm-1": "873i 132 183 207 269 342 372 466 590 866 984 1048 1076 1316 1384 1682 2979 3070", "structure_Å": "C1 0.00 0.00 2.31; H2 0.13 -1.26 1.47; H3 -1.05 -0.18 2.54; H4 0.70 -0.30 3.10; C5 0.32 1.28 1.67; O6 1.37 1.94 2.03; Rh(s) 0.57 -0.32 0.16; Rh(s) -0.77 2.03 0.13; Rh(s) 1.99 2.09 0.04"}}, "run_times": ["a search for a fragment's poses with the learned potential PET-MAD (70 atoms): 199 s on 16 vCPUs (AMD EPYC).", "a search for a step's saddles with the learned potential PET-MAD (70 atoms): 895 s on 16 vCPUs (AMD EPYC).", "rev-vdW-DF2 search for a saddle and its ends in our DFT code, with the learned potential PET-MAD choosing the steps, 2 runs (70 atoms): 459 to 732 s each on 16 vCPUs (AMD EPYC).", "rev-vdW-DF2 relaxation of a slab in our DFT code (64 atoms): 27 s on 16 vCPUs (AMD EPYC).", "rev-vdW-DF2 single point on a slab in our DFT code, with a search for lower electronic states, 3 runs (64 to 70 atoms): 21 to 347 s each on 16 vCPUs (AMD EPYC).", "r²SCAN+rVV10 single point on a slab in our DFT code, with a search for lower electronic states, 2 runs (64 to 70 atoms): 103 to 218 s each on 16 vCPUs (AMD EPYC).", "optB88-vdW single point on a slab in our DFT code, with a search for lower electronic states, 2 runs (64 to 70 atoms): 43 to 84 s each on 16 vCPUs (AMD EPYC).", "RPBE single point on a slab in our DFT code, with a search for lower electronic states, 2 runs (64 to 70 atoms): 26 to 61 s each on 16 vCPUs (AMD EPYC).", "searches for saddles and their ends with a learned potential, and not DFT (70 atoms): 20 s on one shared H100.", "rev-vdW-DF2 force constants of an adsorbate by finite differences in our DFT code (70 atoms): 715 s on 16 vCPUs (AMD EPYC)."]}